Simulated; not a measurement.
{"formula": "YCoSn3", "space_group": "I4mm", "property": "electric field gradients and quadrupole couplings", "method": {"name": "r²SCAN", "program": "dft", "known_error": "In our tests on 74 crystals, 83 quadrupole couplings of various elements lay typically 10% from the measured ones, and within 25% four times in five, though small ones can be far off."}, "notes": ["The gradients are for atoms at rest. Vzz is the tensor's principal value of largest size. A coupling is the size of eQVzz/h, for the isotope's tabulated quadrupole moment Q (Stone, IAEA, INDC(NDS)-0833, 2021). A site's number counts its element's sites in the structure's order.", "Spin–orbit coupling is left out, which can move the gradients at and beside Sn. In our tests it moved some heavy elements' by next to nothing, and Bi's in Bi₂Se₃ by over half.", "The remaining notes are on the crystal's structure and ground state.", "r²SCAN puts the magnetic metals Cr, Fe and Co too low in energy beside many of their compounds, so one that has been made can seem unstable, most of all where that element is among its competing phases. r²SCAN puts grey tin, the reference for Sn, about 0.1 eV per atom too far below white tin, the metal (against the real difference in Mehl et al., arXiv:2010.07168). So a metal's formation energy can be about 0.1 eV too high for each Sn atom, as our fit to measured intermetallics also finds, with a wide scatter. That changes its energy above the hull only where elemental Sn is a competing phase."], "caution": "Some of these results are doubtful; see the notes after them.", "structure": {"cell": {"a": 4.636, "c": 10.646}, "sites": [["Y", "2a", 0, 0, 0], ["Co", "2a", 0, 0, 0.3112], ["Sn", "2a", 0, 0, 0.5368], ["Sn", "4b", 0, 0.5, 0.2317]], "relaxed_in": "r²SCAN", "starting_structure": "a guess, made by putting other elements into a known structure and scaling its cell"}, "values": {"sites": {"Y": {"Vzz_1e21_V_per_m2": -0.78, "asymmetry": 0.0}, "Co": {"Vzz_1e21_V_per_m2": -2.96, "asymmetry": 0.0, "Vzz_axis": "along c (towards a neighbouring Sn)", "isotope": "59Co", "quadrupole_coupling_size_MHz": 30.1, "highest_NQR_line_MHz": 6.45}, "Sn1": {"Vzz_1e21_V_per_m2": -11.6, "asymmetry": 0.0}, "Sn2": {"Vzz_1e21_V_per_m2": 23.8, "asymmetry": 0.89}}}, "ground_state": {"method": "r²SCAN", "program": "dft", "energy_above_hull_meV_per_atom": 133, "magnetic_order": "none"}, "notes_on_the_results": {"notes": ["By Löwdin's projections, Co's d orbitals hold 8.13 electrons, and dxy + dx²−y² − (dxz + dyz)/2 − dz² is −0.08, with z along the axis of Vzz. These counts move charge from anions to cations, so they compare only between sites with like neighbours, and to about 0.03 electron. A positive imbalance makes Vzz more positive, but uneven p orbitals, which aren't counted, often outweigh it.", "At Y, Sn1 and Sn2, a coarser mesh of k-points may change the gradient by up to a quarter, or by 0.04 × 10²¹ V/m² where it is small.", "Where the asymmetry is near 1, Vzz's sign and axis say little."]}, "run_times": {"this_property": ["r²SCAN single point with electric field gradients (5 atoms, 3,888 k-points): 16 s on 16 vCPUs (AMD EPYC).", "r²SCAN single point with electric field gradients (5 atoms, 1,600 k-points): 23 s on 4 vCPUs (AMD EPYC).", "r²SCAN single point (5 atoms, 864 k-points): 23 s on 4 vCPUs (AMD EPYC).", "Together these used 7.3 vCPU-minutes."]}}